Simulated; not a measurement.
{"formula": "Co3Si", "space_group": "P6_3/mmc", "property": "relaxed structure and formation energy", "method": {"name": "r²SCAN", "program": "dft", "known_error": "On magnetic metals in our tests, it missed measured formation enthalpies by 0.08 eV per atom and volumes by 2% on average."}, "notes": ["A learned potential took the relaxation's first steps, and DFT finished it. No distortion of lower symmetry was looked for, except any that an order of spins or orbitals brings, so the crystal may be unstable against one.", "The hull is built from a list of measured and predicted phases of these elements, in the same method. Most of those were relaxed by a learned potential and then loosely by DFT, which in a few left the potential's cell as it was.", "In our tests the cohesive energies of 22 transition metals missed by 0.4 eV per atom on average, and a compound carries its elements' errors in proportion.", "The states at the Fermi level are averaged over about 0.1 eV.", "The formation energy is relative to ferromagnetic fcc Co (lower in r²SCAN than its usual form) and diamond Si.", "A real form can lie above another if it is made at high pressure or temperature. DFT can also misrank two forms, as r²SCAN puts rutile above anatase, and hcp Co above bcc.", "r²SCAN puts the magnetic metals Cr, Fe and Co too low in energy beside many of their compounds, so one that has been made can seem unstable, most of all where that element is among its competing phases. In our tests, the formation energies of CoSb, Co₂P, Zr₂Co, HfCo₂, FeGe, FeSi and Cr₃Si lay about 0.1 to 0.2 eV per atom above measured ones, but those of Pt's alloys with Cr or Fe (CrPt₃, FePt, FePt₃ and Fe₃Pt) lay about as far below.", "r²SCAN can give a metal moments that are too large, or that the real one lacks, and can choose the wrong order."], "values": {"formation_energy_eV_per_atom": -0.144, "energy_above_hull_meV_per_atom": 96, "cohesive_energy_eV_per_atom": 4.86, "band_gap_eV": 0.0, "states_at_fermi_level_per_eV_per_atom": 0.57, "unenhanced_sommerfeld_coefficient_mJ_per_K2_per_mol_of_atoms": 1.34, "density_g_per_cm3": 8.03, "volume_Å3_per_atom": 10.59, "magnetic_order": "ferromagnetic", "kind_of_order_is_decided_in_this_method": true, "net_moment_μB_per_formula_unit": 3.95, "dimensions_of_bonding": 3, "is_polar": false, "nearest_neighbours_Å": {"Co–Co": 2.42, "Co–Si": 2.46}, "neighbours": {"Co": "8 Co (2 at 2.42 and 6 at 2.49 Å) and 4 Si at 2.46 Å [anticuboctahedron]", "Si": "12 Co at 2.46 Å [anticuboctahedron]"}, "shortest_distances_of_other_pairs_Å": {"Si–Si": 3.49}, "lowest_mixture_of_other_formulas": [{"formula": "CoSi", "space_group": "P2_13", "share_of_atoms": 0.5, "formation_energy_eV_per_atom": -0.479, "structure_is_from": "the Materials Project"}, {"formula": "Co", "share_of_atoms": 0.5}], "energy_above_that_mixture_meV_per_atom": 95}, "measured": ["Measured on Co3Si (phase not stated): band gap 0 eV (metallic, no gap)."], "structure": {"cell": {"a": 4.91, "c": 4.058}, "sites": [["Co", "6h", 0.8311, 0.6622, 0.25], ["Si", "2c", "1/3", "2/3", 0.25]], "relaxed_in": "r²SCAN", "before_relaxation": {"source": "a calculated one from the Materials Project", "space_group": "P6_3/mmc", "cell": {"a": 4.976, "c": 3.973}, "sites": [["Co", "6h", 0.8325, 0.665, 0.25], ["Si", "2c", "1/3", "2/3", 0.25]]}}, "notes_on_the_results": {"notes": ["The crystal lies 96 meV per atom above another structure of this formula, one built by analogy with a form of Fe₃Si, in space group Fm-3m. That structure has a formation energy of −0.240 eV per atom and 10.7 Å³ per atom, and is listed with 4 atoms in its primitive cell. On its own mesh of k-points, that structure's gap is zero in r²SCAN (a full calculation may find another magnetic order).", "The relaxed crystal is itself among the listed phases, one from the Materials Project, and the Materials Project or the COD lists a sample in its space group."]}, "run_times": {"relaxation_and_ground_state": ["r²SCAN single point, 8 runs (8 atoms): from 9 s (640 k-points, light settings) to 2.5 min (640 k-points, spin-polarised, light settings) on 4 vCPUs, summing to 7.8 min.", "r²SCAN single point, 7 runs (16 atoms, spin-polarised): from 11 s to 2.0 min (both of those: 320 k-points, light settings) on 16 vCPUs, summing to 7.8 min.", "r²SCAN relaxation, 3 runs (spin-polarised): from 27 s (8 atoms, 640 k-points, 6 steps) to 2.1 min (16 atoms, 252 k-points, 10 steps) on 16 vCPUs (AMD EPYC), summing to 4.4 min.", "r²SCAN relaxation (8 atoms, 576 k-points, 8 steps): 46 s on 4 vCPUs (Intel Xeon).", "r²SCAN single point with band energies (8 atoms, 1,200 k-points, bands at 224 k-points, spin-polarised): 21 s on 16 vCPUs (AMD EPYC).", "Together these used 3.9 vCPU-hours."]}}